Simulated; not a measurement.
{"formula": "Ni5Te2O12", "space_group": "C2", "property": "band gap and magnetic moments under pressure", "method": {"name": "r²SCAN+U (U = 2.4 eV on Ni), from cells of slightly less and more volume with the shape and atoms relaxed, at 0 K", "program": "dft", "known_error": "In our tests of r²SCAN on nine mostly stiff crystals without moments, the gap's dE/d ln V was on average 1.0 eV from the measured one and its dE/dP 7 meV per GPa, though a soft crystal's error per GPa can be many times that, and those tests say nothing of a magnet's slopes."}, "notes": ["The slopes leave out spin–orbit coupling, which can change them.", "The remaining notes are on the crystal's structure and ground state.", "In our tests on oxides of divalent Mn or Ni, the gap in r²SCAN with a U was mostly too narrow, by up to 1.8 eV.", "r²SCAN+U can choose the wrong magnetic order, or give one to a crystal that really has none."], "values": {"gap_slope_with_pressure_meV_per_GPa": 17.0, "gap_slope_with_log_volume_eV": -1.93, "least_direct_gap_slope_with_log_volume_eV": -1.72, "log_moment_slope_with_log_volume": 0.11, "hydrostatic_bulk_modulus_GPa": 114}, "structure": {"cell": {"a": 5.032, "b": 8.91, "c": 9.823, "beta": 103.4}, "sites": [["Ni", "2a", 0, 0, 0], ["Ni", "2a", 0, 0.3408, 0], ["Ni", "2b", 0, 0.8658, 0.5], ["Ni", "4c", 0.2362, 0.669, 0.7435], ["Te", "2a", 0, 0.6707, 0], ["Te", "2b", 0, 0.1948, 0.5], ["O", "4c", 0.0889, 0.0331, 0.3903], ["O", "4c", 0.1115, 0.5202, 0.8839], ["O", "4c", 0.1139, 0.8219, 0.8863], ["O", "4c", 0.1232, 0.1702, 0.8893], ["O", "4c", 0.1248, 0.7236, 0.3916], ["O", "4c", 0.1476, 0.3345, 0.383]], "relaxed_in": "r²SCAN+U (U = 2.4 eV on Ni)", "starting_structure": "a calculated one from the Alexandria database"}, "ground_state": {"method": "r²SCAN+U", "program": "dft", "energy_above_hull_meV_per_atom": 112, "band_gap_eV": 0.74, "band_gap_with_spin_orbit_eV": 0.74, "magnetic_order": "antiferromagnetic"}, "notes_on_the_results": {"notes": ["With 2% less and more volume (steps of 0.02 in ln V), and the shape and atoms relaxed, in the same magnetic order, the pressure changes by +2.38 and −2.16 GPa, which is a bulk modulus of 114 GPa. Each 1% of volume changes a by 0.15%, b by 0.33% and c by 0.48%, and the angles too.", "The r²SCAN+U gap changes by +39 meV when squeezed and by −38 meV when stretched, so dE/d ln V is −1.93 eV and dE/dP is 17.0 meV per GPa.", "The least direct gap changes by +35 meV when squeezed and by −34 meV when stretched, so its dE/d ln V is −1.72 eV and its dE/dP is 15.1 meV per GPa.", "The integral of the spin density's size, which is 0.42 μB per atom, changes by −0.19% when squeezed and by +0.24% when stretched, so d ln m/d ln V is 0.11."]}, "run_times": {"this_property": ["r²SCAN+U relaxation in a fixed cell, 7 runs (38 atoms, 90 k-points, spin-polarised): from 1.8 min (1 step) to 6.1 min (6 steps) on 16 vCPUs (AMD EPYC), summing to 30 min.", "r²SCAN+U single point with band energies, 3 runs (38 atoms, 90 k-points, bands at 60 k-points, spin-polarised): 2.0 to 2.6 min each on 16 vCPUs (AMD EPYC), summing to 6.7 min.", "Together these used 9.7 vCPU-hours."]}}